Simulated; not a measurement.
{"formula": "AcAg2BSe4", "space_group": "I222", "property": "effective masses", "method": {"name": "r²SCAN without spin–orbit coupling or phonons, as the bare bands' conductivity masses, averaged over each edge's carriers at 300 K", "program": "The DFT code and BoltzTraP2 26.3.1"}, "notes": ["A carrier's mass is the harmonic mean over directions.", "The distance to the next band is the least at one k-point, among the states within 0.1 eV of the edge.", "Coordinates of k are in the reciprocal axes of the conventional cell.", "The remaining notes are on the crystal's structure and ground state.", "r²SCAN puts Cu's and Ag's filled d levels too high, so such a compound's gap is typically 0.6 to 1.1 eV too narrow, and can close."], "caution": "Some of these results are doubtful; see the notes after them.", "structure": {"cell": {"a": 6.872, "b": 6.948, "c": 7.723}, "sites": [["Ag", "4i", 0, 0, 0.2033], ["Ac", "2b", 0.5, 0, 0], ["B", "2d", 0, 0.5, 0], ["Se", "8k", 0.1799, 0.3259, 0.1482]], "relaxed_in": "r²SCAN", "starting_structure": "a calculated one from the Alexandria database"}, "values": {"electron_mass_mₑ": 0.49, "electron_masses_by_direction_mₑ": {"along c": 0.36, "along a": 0.55, "along b": 0.7}, "electron_density_of_states_mass_mₑ": 0.52, "effective_density_of_conduction_states_at_300_K_per_cm3": 9.4e+18, "conduction_bottom_at": "zone-boundary point k = (0, 0, 1)", "distance_to_the_next_conduction_band_eV": 0.98, "hole_mass_mₑ": 0.38, "hole_masses_by_direction_mₑ": {"along b": 0.27, "along a": 0.39, "along c": 0.6}, "hole_density_of_states_mass_mₑ": 0.39, "effective_density_of_valence_states_at_300_K_per_cm3": 6.1e+18, "valence_top_at": "zone-boundary point k = (0, 0, 1)", "distance_to_the_next_valence_band_eV": 1.78}, "ground_state": {"method": "r²SCAN", "program": "dft", "energy_above_hull_meV_per_atom": 21, "magnetic_order": "none"}, "notes_on_the_results": {"notes": ["The gap of these bands, 0.49 eV, is well under HSE06's with spin–orbit coupling, 0.88, so a light band's mass is probably too light."], "on_the_method": {"known_error": "These bands' gap is far from HSE06's, which our tests don't cover, and a light band's mass can then be off by a factor of two or more."}}, "run_times": {"this_property": ["r²SCAN single point with band energies, 3 runs (8 atoms, 5×5×5 k-mesh): from 44 s (bands at 58 k-points) to 79 s (bands at 122 k-points) on 4 vCPUs (Intel Xeon), summing to 3.0 min.", "r²SCAN single point with band energies, 3 runs (8 atoms, 5×5×5 k-mesh): from 16 s (bands at 320 k-points) to 31 s (bands at 172 k-points) on 16 vCPUs, summing to 63 s.", "BoltzTraP2, band interpolation and Boltzmann transport (8 atoms, 2 bands, 429 irreducible k-points): 15 s on 4 vCPUs (Intel Xeon).", "Together these used 30 vCPU-minutes."]}}